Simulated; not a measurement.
{"formula": "InSbO4", "space_group": "P2_1/c", "property": "point defect", "of": {"defect": "Sn on In's site"}, "method": {"name": "HSE06 supercell at one k-point, with the atoms held where r²SCAN left them after a search in PBEsol, and corrected for its size", "program": "VASP 6.6.1, with our DFT code for the band gap and the permittivities, and pydefect 0.10.1 for the correction"}, "notes": ["Charges from +1 to −1 were calculated, in a supercell of 72 atoms whose images lie 9.6 Å apart. There, at one mean-value k-point, away from Γ, VASP relaxed ten defect structures with PBEsol, and then, with r²SCAN, the best at each charge that the defect held. A relaxation stops, often at its first step in the second functional, once it is predicted to gain under 4 meV more in the first or 8 meV in the second, and that gain is counted. One that runs out of steps may have up to 50 meV left. The size correction (after Kumagai and Oba) uses a static permittivity of 9.8 to 13.0 by axis.", "Only the nearest neighbours are listed, so longer bonds may be left out.", "The remaining notes are on the crystal's structure and ground state.", "The gap of an oxide of Zn, Cd, In or tetravalent Sn in r²SCAN is often half the real one."], "caution": "Some of these results are doubtful; see the notes after them.", "structure": {"cell": {"a": 5.754, "b": 4.802, "c": 5.691, "beta": 111.22}, "sites": [["In", "2a", 0, 0, 0], ["Sb", "2d", 0.5, 0, 0.5], ["O", "4e", 0.1712, 0.1714, 0.3686], ["O", "4e", 0.3631, 0.7141, 0.6737]], "relaxed_in": "r²SCAN", "starting_structure": "a calculated one from the Alexandria database"}, "values": {"host_band_gap_eV": 2.74, "stable_charges": [1, 0], "transition_levels": [{"charges": "+1/0", "above_valence_band_eV": 2.71, "below_conduction_band_eV": 0.02, "kind": "shallow donor"}]}, "ground_state": {"method": "r²SCAN", "program": "our DFT code", "energy_above_hull_meV_per_atom": 0, "magnetic_order": "none"}, "notes_on_the_results": {"notes": ["VASP then ran HSE06 on two of the defect's structures and on the perfect cell, with the atoms held. Those are the states that were stable in r²SCAN or might become so, and the hybrid hasn't tested any other charge. The valence-band top is the perfect cell's highest level, moved by r²SCAN's step from its k-point to the true top, and the gap of 2.7 eV is HSE06's by our DFT code. These values leave out spin–orbit coupling, which hardly changes the ground state's gap.", "As the Fermi level rises through the gap, the defect's charge goes from +1 to 0. (+1/0) is shallow: no deeper state of its electron was found, and a hydrogen-like model with a calculated band mass of 0.24 free-electron masses binds it by roughly 0.024 eV. No negative state was found to be stable in the gap.", "Counting from the valence-band top, the study from r²SCAN's energies, in the same gap, has (+1/0) shallow, about 0.024 eV from the conduction-band bottom by a hydrogen-like model.", "At a charge of +1, it has 6 O at 2.05 to 2.14 Å, where In had 6 O at 2.13 to 2.21 Å.", "In HSE06 some of the charge is in a band at a charge of 0, so that state is left out.", "At a charge of −1 the extra electrons spread widely from each of the search's usual starting structures that settled in PBEsol, whose conduction band lies too low. So four distorted starting structures were relaxed again at a k-point where that band lies 0.90 eV higher. None gave a settled structure with those electrons localised in the gap. A DX centre isn't ruled out.", "These further numbers aren't settled. A state at a charge of 0 isn't counted, since some of the charge is in a band. If it is counted, then by HSE06's own states, at +1 and 0, (+1/0) lies 0.54 eV inside the conduction band. The energy of so spread an electron depends on the cell. At its one k-point, the perfect crystal's lowest empty level lies 0.95 eV above the conduction-band bottom, and the electron gains up to 0.15 eV by exchange with itself.", "A shallow level's depth isn't the hybrid's own, since the model takes its mass and permittivity from the study in r²SCAN. HSE06 often makes so wide a gap too narrow, by a few tenths of an eV or, in the widest, by over 2 eV, so levels may lie further from one edge or both than is given, and one just inside the true gap may be missed."], "on_the_method": {"known_error": "Twenty donors' levels were 0.13 eV from measured ones on average, but the eight deeper than 0.1 eV were 0.3 off and the worst 1.2."}}, "run_times": {"this_property": ["Our DFT code, r²SCAN single point (12 atoms, 64 k-points): 11 s on 4 vCPUs (AMD EPYC).", "Our DFT code, HSE06 single point (12 atoms, 64 k-points): 28 s on 16 vCPUs (AMD EPYC).", "Our DFT code, r²SCAN single point with band energies (12 atoms, 126 k-points, bands at 4 k-points): 13 s on 4 vCPUs (AMD EPYC).", "Our DFT code, r²SCAN DFPT Γ-point phonons, permittivity and Born charges with their ground state (12 atoms, 96 k-points, further k-points of its own for the field's response): 83 s on 16 vCPUs (AMD EPYC).", "pydefect, finite-size charge corrections, 10 runs: 2 to 3 s each on 4 vCPUs (AMD EPYC), summing to 25 s.", "Its runs, timed or not, include those on the perfect crystal, and the semilocal search for the defect's structures."]}}